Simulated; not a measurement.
{"formula": "LaP3O9", "space_group": "C222_1", "property": "effective masses", "method": {"name": "r²SCAN without spin–orbit coupling or phonons, as the bare bands' conductivity masses, averaged over each edge's carriers at 300 K", "program": "The DFT code and BoltzTraP2 26.3.1"}, "notes": ["A carrier's mass is the harmonic mean over directions.", "The distance to the next band is the least at one k-point, among the states within 0.1 eV of the edge.", "A density-of-states mass gives the effective density of states at 300 K, and can lie under the conductivity mass where a band isn't parabolic.", "Values are capped at 50 mₑ. A heavier mass is only rough, and the interpolation's noise can make it far too light.", "Coordinates of k are in the reciprocal axes of the conventional cell.", "The remaining notes are on the crystal's structure and ground state.", "The gap in r²SCAN is typically 20 to 30% too narrow, by our tests."], "caution": "Some of these results are doubtful; see the notes after them.", "structure": {"cell": {"a": 8.678, "b": 11.316, "c": 7.424}, "sites": [["La", "4a", 0.1266, 0, 0], ["P", "4a", 0.7474, 0, 0], ["P", "8c", 0.0076, 0.3262, 0.4511], ["O", "4b", 0, 0.3768, 0.25], ["O", "8c", 0.023, 0.1976, 0.0436], ["O", "8c", 0.1383, 0.3917, 0.9598], ["O", "8c", 0.1501, 0.3726, 0.5356], ["O", "8c", 0.1565, 0.0194, 0.6658]], "relaxed_in": "r²SCAN", "starting_structure": "a measured one from the Crystallography Open Database"}, "values": {"electron_mass_mₑ": 19, "electron_masses_by_direction_mₑ": {"along c": 6.5, "along a": "over 50", "along b": "over 50"}, "electron_density_of_states_mass_mₑ": 16, "effective_density_of_conduction_states_at_300_K_per_cm3": 1.6e+21, "conduction_bottom_at": "Γ", "distance_to_the_next_conduction_band_eV": 0.01, "hole_mass_mₑ": 3.6, "hole_masses_by_direction_mₑ": {"along b": 2.0, "along a": 3.0, "along c": "over 50"}, "hole_density_of_states_mass_mₑ": 8.7, "effective_density_of_valence_states_at_300_K_per_cm3": 6.5e+20, "valence_top_at": "zone-boundary point k = (0, 0, 0.5)", "distance_to_the_next_valence_band_eV": 0.0}, "ground_state": {"method": "r²SCAN", "program": "dft", "energy_above_hull_meV_per_atom": 0, "magnetic_order": "none"}, "notes_on_the_results": {"notes": ["Electrons, whose edge lies at Γ: 6.50 mₑ along c, 180 along a and 1500 along b, with a harmonic mean of 18.7. Their density-of-states mass, with all bands and valleys, is 15.9 mₑ. At the edge's own wavevector, the next band lies 0.10 eV higher. Among the states within 0.1 eV of the edge, that vertical distance falls to about 0.01 eV.", "The valence band comes within 0.02 eV of its top at Γ too.", "Holes, whose edge lies at the zone-boundary point k = (0, 0, 0.5): 2.00 mₑ along b, 3.05 along a and 490 along c, with a harmonic mean of 3.62. Their band comes within 0.02 eV of that edge at Γ, where the gap counts as direct. Their density-of-states mass, with all bands and valleys, is 8.75 mₑ. Two bands meet at the edge.", "With spin–orbit coupling the conduction bottom is at a point near k = (0, 0.17, 0), so the electrons' masses may differ from these.", "The remaining notes are on the crystal's structure and ground state.", "Learned potentials relaxed some other structures of this formula and put them higher, and DFT didn't calculate them, so one may still be lower."], "on_the_method": {"known_error": "We have no test on bands as narrow as its electrons' and holes', whose masses depend strongly on the functional, and whose real carriers often hop as small polarons."}}, "run_times": {"this_property": ["r²SCAN single point with band energies, 5 runs (26 atoms, 36 k-points): from 11 s (bands at 32 k-points) to 2.6 min (bands at 320 k-points) on 16 vCPUs, summing to 5.0 min.", "r²SCAN single point with band energies (26 atoms, 36 k-points, bands at 1 k-point): 19 s on 4 vCPUs (AMD EPYC).", "BoltzTraP2, band interpolation and Boltzmann transport (26 atoms, 20 bands, 275 irreducible k-points): 7 s on 4 vCPUs (AMD EPYC).", "Together these used 81 vCPU-minutes."]}}